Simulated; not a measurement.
{"guest": "Mg", "face": "TaSi₂(10-12)", "about": "Mg in place of Ta, from the face inwards. That bears on whether it gathers at the face of a growing film of TaSi2, or is buried in it. The face was cut from the crystal with a = 4.80, c = 6.59 Å, with Si outermost.", "method": "Plane-wave PAW DFT in VASP 6.6.1, with its usual datasets at 450 eV. rev-vdW-DF2 made the structures, from the proposals of the learned potential PET-MAD. RPBE, BEEF-vdW and r²SCAN+rVV10 are single points on those, with all lengths scaled to each one's own lattice. The face is an ideal one, in a small cell with no other defect, and energies are electronic unless they say otherwise. The slab is Ta24Si52, 10.2 Å thick with its lowest 24 atoms held, in a cell of 1.02 nm² by 23.9 Å. Its k-mesh is 2×2 shifted for structures and 4×3 shifted for energies, which are extrapolated from a Gaussian smearing of 0.2 eV, and have a dipole correction. The slab's runs have no spin, and each state was tested for a magnet from one start in rev-vdW-DF2. As the clean slab relaxed, an atom moved by 0.37 Å from the ideal cut. Against rev-vdW-DF2's, lengths are +0.6% in RPBE, +0.0% in BEEF-vdW, -0.5% in r²SCAN+rVV10. The guest is counted from solid Mg, and the atom that it replaces from solid Ta, which needn't be in equilibrium with this compound.", "search": "One Ta atom was replaced in each of 4 of its planes. At each site, PET-MAD relaxed 32 starts up to 1.5 Å off the site, and DFT the lowest one or two that stayed within 2.4 Å of it and left the other atoms on theirs. Any structure in which whole planes of the film had slid was set aside, even if lower, since these values are for the unfaulted film. The guest may be lower between the atoms, on top of the face, or where a neighbour has filled the site, none of which is sought here, and nor is any barrier.", "known_errors": ["Our check against measurements, mostly quoted ones, had only lone atoms in pure metals, with no halogen and only two on a lattice site. It added the interstitials' zero-point energies. For the deepest H's energy against the enthalpy of solution in the bulk, in 14 cases (H), rev-vdW-DF2 was off by a mean 0.11 eV (24% of their mean size), and by 21% in the changes between them, which met our mark. The first figure is 42% in RPBE, 52% in BEEF-vdW and 23% in r²SCAN+rVV10. For the face's state against the deepest, beside the enthalpy of segregation, in 15 cases (C, S, Si and H), rev-vdW-DF2 was off by a mean 0.29 eV (23% of their mean size), and by 56% in the changes between them, which missed our mark. The first figure is 25% in RPBE, 25% in BEEF-vdW and 30% in r²SCAN+rVV10. Those on a lattice site were off by 0.70 eV (50%) and 0.75 eV (79%), against measurements that we had marked beforehand as weak.", "In random samples, the differences between a case's states and tops moved by a mean 0.01 eV (1% of their mean size) and at most 0.10 eV, in 174 cases, with two more k-points each way in rev-vdW-DF2. Lone atoms' formation energies then moved by a mean 0.01 eV (1% of their mean size) and at most 0.14 eV, in 171 cases. The Bader charges' grid wasn't tested.", "Our DFT code, a second code with its own datasets, differed on the energies between states and tops by a mean 0.02 eV (1% of their mean size) and at most 0.14 eV, in 122 cases, and in r²SCAN+rVV10 by a mean 0.02 eV (1% of their mean size) and at most 0.15 eV, in 122 cases. It didn't repeat the formation energies.", "On lattice sites, a larger slab moved those differences in rev-vdW-DF2 by a mean 0.11 eV (13% of their mean size) and at most 0.53 eV, in 18 cases, and the formation energies by a mean 0.09 eV (5% of their mean size) and at most 0.59 eV, in 20 cases.", "Between the atoms, a larger slab moved those differences in rev-vdW-DF2 by a mean 0.08 eV (4% of their mean size) and at most 0.37 eV, in 9 cases, and the formation energies by a mean 0.05 eV (4% of their mean size) and at most 0.20 eV, in 9 cases.", "With three times the starts, on the same potential, 1 of 119 states and 1 of 15 tops were new or over 0.05 eV lower."], "sites": [{"site_under_the_outermost_atoms_Å": 0.8, "the_guest_lies": "in the site", "formation_energy_eV": {"rev-vdW-DF2": 0.9, "RPBE": 1.03, "BEEF-vdW": 0.99, "r²SCAN+rVV10": 1.04, "range": "0.14 eV, 14% of their mean size", "signs": "agree"}, "energy_over_that_at_4.2_Å_eV": {"rev-vdW-DF2": -1.86, "RPBE": -1.77, "BEEF-vdW": -1.92, "r²SCAN+rVV10": -2.01, "range": "0.24 eV, 13% of their mean size", "signs": "agree"}, "in_rev-vdW-DF2": {"move_off_the_site_Å": 0.57, "height_over_the_clean_face's_outermost_atoms_Å": -0.23, "nearest_neighbours_Å": {"Si": [2.71, 2.8, 2.87, 2.88, 2.89, 2.92, 3.08, 3.14], "Ta": [3.25]}, "bader_charge_e": 1.44, "largest_move_of_a_film_atom_Å": 0.89, "it_and_its_neighbours_Å": "Mg 0.00 0.00 -0.23; Si 2.54 -0.92 0.04; Si 1.28 -1.78 -1.97; Si -2.58 -1.22 0.10; Si 1.18 2.63 -0.32; Si -2.34 1.14 -1.48; Si -1.07 -0.73 -2.84; Si -0.08 2.19 -2.39; Si 2.62 1.12 -1.54; Ta -1.10 -2.89 -1.23"}}, {"site_under_the_outermost_atoms_Å": 1.2, "the_guest_lies": "beside or over the vacancy, rather than in it", "formation_energy_eV": {"rev-vdW-DF2": 0.81, "RPBE": 1.0, "BEEF-vdW": 0.99, "r²SCAN+rVV10": 1.06, "range": "0.25 eV, 26% of their mean size", "signs": "agree"}, "energy_over_that_at_4.2_Å_eV": {"rev-vdW-DF2": -1.95, "RPBE": -1.8, "BEEF-vdW": -1.92, "r²SCAN+rVV10": -1.99, "range": "0.19 eV, 10% of their mean size", "signs": "agree"}, "in_rev-vdW-DF2": {"move_off_the_site_Å": 0.81, "height_over_the_clean_face's_outermost_atoms_Å": -0.45, "nearest_neighbours_Å": {"Si": [2.77, 2.87, 2.9, 2.92, 2.96, 2.99, 3.1], "Ta": [3.23, 3.27]}, "bader_charge_e": 1.44, "largest_move_of_a_film_atom_Å": 0.62, "it_and_its_neighbours_Å": "Mg 0.00 0.00 -0.45; Si -2.60 -0.94 -0.29; Si 2.19 1.14 -1.92; Si -1.42 2.46 0.11; Si -1.39 -1.72 -2.37; Si 2.66 -1.29 -0.20; Si 0.90 -0.69 -3.21; Si -2.54 1.07 -1.87; Ta 0.97 -2.87 -1.57; Ta 0.99 3.10 -0.77"}}, {"site_under_the_outermost_atoms_Å": 3.3, "the_guest_lies": "in the site", "formation_energy_eV": {"rev-vdW-DF2": 2.38, "RPBE": 2.44, "BEEF-vdW": 2.54, "r²SCAN+rVV10": 2.65, "range": "0.27 eV, 11% of their mean size", "signs": "agree"}, "energy_over_that_at_4.2_Å_eV": {"rev-vdW-DF2": -0.37, "RPBE": -0.36, "BEEF-vdW": -0.38, "r²SCAN+rVV10": -0.4, "range": "0.04 eV, 11% of their mean size", "signs": "agree"}, "in_rev-vdW-DF2": {"move_off_the_site_Å": 0.03, "height_over_the_clean_face's_outermost_atoms_Å": -3.28, "nearest_neighbours_Å": {"Si": [2.62, 2.63, 2.64, 2.67, 2.76, 2.78, 2.79, 2.85, 2.89, 2.92], "Ta": [3.19]}, "bader_charge_e": 1.54, "largest_move_of_a_film_atom_Å": 0.11, "it_and_its_neighbours_Å": "Mg 0.00 0.00 -3.28; Si 1.21 -1.91 -4.60; Si -1.16 -0.81 -5.50; Si 0.05 0.39 -0.67; Si 0.00 2.48 -2.27; Si -2.35 1.18 -4.14; Si -0.02 2.17 -5.01; Si 2.42 -1.08 -2.39; Si 0.01 -2.09 -1.34; Si -2.52 -1.12 -2.39; Si 2.53 1.17 -4.15; Ta -1.16 -2.94 -3.74"}}, {"site_under_the_outermost_atoms_Å": 4.2, "the_guest_lies": "in the site", "formation_energy_eV": {"rev-vdW-DF2": 2.75, "RPBE": 2.8, "BEEF-vdW": 2.91, "r²SCAN+rVV10": 3.05, "range": "0.30 eV, 10% of their mean size", "signs": "agree"}, "in_rev-vdW-DF2": {"move_off_the_site_Å": 0.06, "height_over_the_clean_face's_outermost_atoms_Å": -4.1, "nearest_neighbours_Å": {"Si": [2.64, 2.64, 2.68, 2.69, 2.78, 2.8, 2.81, 2.86, 2.89, 2.92], "Ta": [3.15]}, "bader_charge_e": 1.54, "largest_move_of_a_film_atom_Å": 0.14, "it_and_its_neighbours_Å": "Mg 0.00 0.00 -4.10; Si 1.17 2.02 -2.86; Si -0.03 -2.47 -5.04; Si -1.19 0.87 -1.86; Si 0.02 -0.29 -6.77; Si 2.36 1.14 -5.02; Si -2.44 -1.10 -3.29; Si 0.03 2.18 -5.88; Si 2.49 -1.09 -3.24; Si 0.02 -2.20 -2.23; Si -2.50 1.17 -5.03; Ta 1.20 -0.18 -1.19"}}], "run_times": ["rev-vdW-DF2 single points on a crystal at several volumes in VASP, 3 runs (1 to 9 atoms): 398 to 716 s each on 16 vCPUs (AMD EPYC).", "RPBE single points on a crystal at several volumes in VASP, 3 runs (1 to 9 atoms): 25 to 119 s each on 16 vCPUs (AMD EPYC).", "BEEF-vdW single points on a crystal at several volumes in VASP, 3 runs (1 to 9 atoms): 386 to 758 s each on 16 vCPUs (AMD EPYC).", "r²SCAN+rVV10 single points on a crystal at several volumes in VASP, 3 runs (1 to 9 atoms): 97 to 454 s each on 16 vCPUs (AMD EPYC).", "a search with the learned potential PET-MAD, 5 runs (76 atoms): 49 to 69 s each on 16 vCPUs (AMD EPYC).", "rev-vdW-DF2 relaxation of a slab in VASP, with the learned potential PET-MAD choosing the steps, 8 runs (76 atoms): 457 to 841 s each on 16 vCPUs (AMD EPYC, Intel Xeon).", "rev-vdW-DF2 single point on a slab in VASP, with Bader's charges by critic2, 6 runs (76 atoms): 484 to 798 s each on 16 vCPUs (AMD EPYC, Intel Xeon).", "RPBE, BEEF-vdW and r²SCAN+rVV10 single points on a slab in VASP, 5 runs (76 atoms): 1,784 to 3,952 s each on 16 vCPUs (AMD EPYC, Intel Xeon).", "rev-vdW-DF2 test for spin in VASP, 5 runs (76 atoms): 576 to 852 s each on 16 vCPUs (AMD EPYC, Intel Xeon)."]}